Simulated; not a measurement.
{"formula": "AgTa(AsO4)2", "space_group": "P-3m1", "property": "band gap", "method": {"name": "HSE06, without phonons or spin–orbit coupling, but for the values that name the coupling", "program": "dft"}, "notes": ["The change that spin–orbit coupling makes to the gap is from HSE06 made self-consistent with it."], "structure": {"cell": {"a": 5.405, "c": 6.601}, "sites": [["Ag", "1a", 0, 0, 0], ["Ta", "1b", 0, 0, 0.5], ["As", "2d", "1/3", "2/3", 0.2171], ["O", "2d", "1/3", "2/3", 0.971], ["O", "6i", 0.1675, 0.8325, 0.3228]], "relaxed_in": "r²SCAN", "starting_structure": "a calculated one from the Alexandria database"}, "values": {"band_gap_eV": 4.57, "gap_type": "indirect", "valence_top_at": "L", "conduction_bottom_at": "A", "least_direct_gap_eV": 4.89, "least_direct_gap_at": "Γ", "band_gap_with_spin_orbit_eV": 4.5, "least_direct_gap_with_spin_orbit_eV": 4.74}, "ground_state": {"method": "r²SCAN", "program": "dft", "energy_above_hull_meV_per_atom": 75, "band_gap_eV": 3.39, "band_gap_with_spin_orbit_eV": 3.27, "magnetic_order": "none"}, "notes_on_the_results": {"on_the_method": {"known_error": "In our tests on 35 oxides of early transition metals to which it gave over 4 eV, HSE06's gap was always wider than the measured one, mostly an edge of absorption, by 1.0 eV on average."}}, "run_times": {"this_property": ["HSE06 single point with band energies, 2 runs (12 atoms): 10 s (18 k-points, bands at 1 k-point) and 15 s (36 k-points, bands at 3 k-points) on 16 vCPUs (AMD EPYC).", "HSE06+SOC single point with band energies (12 atoms, 18 k-points, bands at 1 k-point): 37 s on 16 vCPUs (AMD EPYC).", "Together these used 17 vCPU-minutes."]}}